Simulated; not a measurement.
{"material": "amorphous SiO₂/largely crystalline HfO₂ with an oxide layer of 50% Ca and 50% Po", "family": "dipole layers between amorphous silica and largely crystalline hafnia", "design": {"dopant": "Ca", "codopant": "Po", "share": 50}, "added_cations_1e14_per_cm2": {"Ca": 3.63, "Po": 3.63}, "method": "Learned potentials made this structure. NEP89 quenched the two films, and PET-MAD relaxed them, and then, with every mass set to 25 u, melted the middle of the stack at 5000 K, held it at 3200 K for 4.5 ps, cooled it to 1400 K in 9 ps and then to 100 K, and relaxed it. r²SCAN at 500 eV (PAW, Γ point, dipole correction) then relaxed it for up to 12 steps, towards 0.12 eV/Å. Atoms tagged 0 stayed where the potentials put them, and those tagged 2 moved as one body. The undoped stacks' and crystalline oxides' values were calculated beforehand in the DFT code, with the same PAW files. A threshold shift is the vacuum step of a blank, which is the same stack with a layer of HfO₂, less this stack's.", "check_against_measurements": "This method missed its check: for six elements, differences between mean shifts were 0.32 V off, where 0.25 was allowed and predicting no change gives 0.44. That supports a large change's direction, and not its size. The other quantities are unchecked. No measured shift was compared for Ca. No measured shift was compared for Po.", "limits": "There is no silicon channel, gate metal or fixed charge, and the layer was put at the interface by hand. The potentials have no explicit long-range electrostatics. PET-MAD's energies favour large dipoles more than r²SCAN's do, so it probably exaggerates differences between layers. The slab's free faces can set its gap. The melt's height is fixed by an assumed volume for each oxide, which the added thickness mostly repeats.", "note": "This is one small glass. Its step scatters from glass to glass by 0.6 to 1.2 V, depending on the layer, so only the mean of many is a prediction. A state's shares are as the DFT code divides it among the atoms, and another division would give other shares.", "zero_of_the_shifts": "The blank only adds HfO₂ to HfO₂, which should shift nothing, yet its vacuum step lies 0.26 ± 0.05 V from that of the stack with no layer, for an unknown cause. So the zero of these shifts is unsure by about that much, and those from the blank were mostly more negative than the measured ones.", "threshold_shift_of_all_cells_V": {"mean": -0.968, "standard_error": 0.074, "cells": 127, "mean_from_the_stack_with_no_layer": -0.707}, "r2SCAN": {"vacuum_step_hafnia_less_silica_eV": -1.383, "slab_gap_eV": 2.923, "highest_filled_state_shares": {"Si": 0.05, "O": 0.94, "Hf": 0.0, "Po": 0.0, "Ca": 0.01}, "lowest_empty_state_shares": {"Si": 0.01, "O": 0.45, "Hf": 0.04, "Po": 0.47, "Ca": 0.03}, "threshold_shift_V": -0.483, "largest_force_left_eV_per_angstrom": 0.084, "dopants": {"Ca": {"effective_coordination_number": 5.08, "oxygen_bond_angstrom": 2.342, "share_of_its_oxygens_on_Si": 0.69, "share_of_its_oxygens_on_Hf": 0.31}, "Po": {"effective_coordination_number": 3.6, "oxygen_bond_angstrom": 2.061, "share_of_its_oxygens_on_Si": 0.71, "share_of_its_oxygens_on_Hf": 0.29}}, "Si_O_Si_bridges": 39, "oxygens_on_one_Si": 18, "O_O_bonds": 0}, "structure_from_the_learned_potentials": {"cell_angstrom": [10.5, 10.5, 29.0], "elements": "Si O O O O Si O Si O O O O O O O O Si O O O O Si Si O Si Si Si Si O O O O O O O O O Si O O O Si Si O O O Si O Si Si Si Si O O Si O O O O O O O Si Si O O Si Si O Si O O O O O O O Hf O O O O O O Hf Hf Hf Hf Hf Hf Hf O O Hf Hf Hf Hf Hf Hf Hf Hf Hf Hf O O O O O Hf O O O Hf O O Hf O O O O O O O O O O O O O Hf O O Hf O O O O O Hf O O O O O O O Po Po O Ca O O O Po Ca Po O O O O Ca O Ca O", "tags": "00000110011001011111111110001000100000011011111001110100100101001111111022111212111212111222212111111221221221112122111222122212221122221112211211111111111111111111", "positions_angstrom": [[9.438, 1.567, 7.312], [3.667, 6.087, 7.472], [10.252, 8.343, 5.692], [7.912, 2.169, 7.465], [0.241, 3.894, 8.594], [9.575, 9.579, 11.744], [1.788, 1.329, 13.206], [0.986, 3.529, 7.22], [6.335, 0.138, 7.227], [2.128, 4.157, 14.964], [4.896, 9.983, 10.392], [3.45, 8.221, 8.995], [4.907, 9.695, 5.335], [8.816, 2.638, 16.197], [9.073, 8.654, 8.191], [0.36, 4.938, 10.879], [2.595, 8.201, 15.062], [6.278, 1.258, 11.88], [9.554, 6.172, 13.845], [3.979, 2.561, 13.662], [5.721, 7.762, 16.271], [6.192, 6.742, 10.778], [7.024, 0.451, 13.132], [0.019, 9.079, 12.945], [9.801, 4.75, 9.584], [6.342, 1.71, 7.582], [2.511, 9.424, 8.405], [1.383, 8.343, 5.895], [8.771, 8.707, 14.961], [2.467, 2.821, 7.343], [5.47, 8.047, 7.275], [5.261, 2.635, 6.766], [4.037, 6.215, 18.189], [9.355, 0.16, 6.532], [1.267, 4.969, 6.546], [10.402, 2.577, 6.456], [9.43, 6.233, 8.932], [3.481, 10.419, 5.747], [10.253, 1.352, 8.706], [1.822, 10.366, 9.541], [5.16, 6.419, 9.535], [2.72, 5.62, 6.225], [3.147, 4.053, 13.707], [10.434, 3.23, 12.773], [5.83, 1.721, 9.2], [5.422, 7.731, 11.874], [0.993, 3.609, 11.618], [7.583, 8.795, 5.947], [6.082, 9.27, 6.412], [5.249, 1.036, 10.57], [3.336, 1.387, 12.713], [8.86, 7.655, 9.437], [2.229, 6.995, 5.462], [10.238, 0.366, 11.076], [9.071, 9.065, 6.603], [2.196, 9.582, 5.177], [1.298, 2.373, 10.579], [1.453, 8.596, 7.501], [3.56, 4.339, 5.559], [7.342, 7.547, 9.962], [3.37, 10.364, 7.387], [9.599, 8.345, 10.706], [4.518, 7.212, 8.284], [3.714, 2.834, 6.246], [7.456, 1.708, 14.072], [2.409, 4.11, 12.263], [10.229, 9.266, 14.521], [7.421, 2.818, 15.339], [4.387, 5.023, 13.915], [0.68, 1.014, 9.962], [3.906, 1.794, 11.203], [3.457, 1.497, 5.316], [0.407, 9.807, 21.797], [3.911, 2.033, 22.005], [9.261, 5.921, 19.812], [1.797, 1.61, 16.381], [2.001, 0.636, 19.445], [7.41, 0.561, 23.386], [5.587, 3.41, 20.108], [7.406, 9.807, 21.798], [3.898, 3.597, 18.006], [7.307, 6.265, 18.248], [2.218, 3.394, 20.09], [5.658, 6.968, 23.816], [7.401, 4.899, 19.761], [3.909, 0.559, 23.384], [8.978, 2.364, 18.262], [7.472, 10.128, 19.622], [2.225, 7.329, 18.409], [2.158, 8.398, 22.281], [9.159, 3.151, 22.301], [9.157, 4.525, 23.77], [2.16, 1.711, 23.821], [9.143, 7.324, 18.371], [5.658, 8.398, 22.281], [0.425, 9.843, 19.71], [2.33, 2.208, 18.175], [5.71, 2.234, 18.332], [5.701, 7.447, 18.562], [3.939, 4.805, 19.727], [3.94, 10.138, 19.631], [7.408, 5.817, 23.396], [3.908, 5.818, 23.395], [5.69, 0.708, 19.879], [9.158, 6.967, 23.816], [5.657, 9.772, 23.748], [0.974, 8.469, 15.192], [2.156, 4.525, 23.77], [5.659, 3.15, 22.302], [5.685, 8.716, 20.151], [6.065, 2.592, 16.224], [0.414, 3.186, 18.186], [0.408, 5.817, 23.394], [3.414, 9.534, 15.537], [3.906, 4.558, 21.816], [0.409, 0.561, 23.384], [4.062, 1.016, 18.024], [3.864, 10.37, 12.953], [0.632, 6.009, 17.993], [0.407, 4.559, 21.815], [5.658, 4.526, 23.77], [7.409, 4.56, 21.815], [2.209, 8.64, 20.119], [0.408, 2.036, 22.006], [9.161, 9.77, 23.749], [2.157, 6.967, 23.814], [2.643, 6.99, 16.168], [3.908, 7.281, 21.999], [0.407, 7.281, 21.998], [9.158, 8.396, 22.281], [9.155, 3.411, 20.127], [7.362, 1.029, 18.09], [2.16, 3.15, 22.301], [9.159, 1.71, 23.823], [7.408, 7.28, 21.998], [7.41, 2.035, 22.007], [9.117, 6.528, 16.475], [7.371, 3.589, 18.282], [0.485, 4.692, 19.63], [5.661, 1.71, 23.823], [2.159, 9.772, 23.75], [2.19, 5.941, 19.923], [9.156, 8.674, 20.155], [3.904, 9.806, 21.796], [7.467, 8.741, 18.201], [3.983, 8.765, 18.184], [5.368, 9.739, 16.007], [3.69, 8.745, 11.733], [6.186, 9.896, 14.073], [8.793, 4.682, 12.309], [5.641, 5.975, 20.078], [6.689, 5.531, 11.68], [0.426, 8.556, 18.176], [7.963, 6.787, 14.859], [0.622, 5.885, 15.605], [0.606, 2.115, 14.772], [9.433, 0.663, 19.377], [8.552, 4.026, 10.189], [7.395, 4.223, 14.477], [3.056, 7.787, 13.582], [5.861, 3.755, 12.756], [8.159, 10.057, 12.388], [4.2, 5.176, 16.16], [10.167, 0.307, 14.955]]}, "structure_after_r2SCAN": {"cell_angstrom": [10.5, 10.5, 29.0], "elements": "Si O O O O Si O Si O O O O O O O O Si O O O O Si Si O Si Si Si Si O O O O O O O O O Si O O O Si Si O O O Si O Si Si Si Si O O Si O O O O O O O Si Si O O Si Si O Si O O O O O O O Hf O O O O O O Hf Hf Hf Hf Hf Hf Hf O O Hf Hf Hf Hf Hf Hf Hf Hf Hf Hf O O O O O Hf O O O Hf O O Hf O O O O O O O O O O O O O Hf O O Hf O O O O O Hf O O O O O O O Po Po O Ca O O O Po Ca Po O O O O Ca O Ca O", "tags": "00000110011001011111111110001000100000011011111001110100100101001111111022111212111212111222212111111221221221112122111222122212221122221112211211111111111111111111", "positions_angstrom": [[9.438, 1.567, 7.312], [3.667, 6.087, 7.472], [10.252, 8.343, 5.692], [7.912, 2.169, 7.465], [0.241, 3.894, 8.594], [9.756, 9.555, 11.681], [2.001, 1.351, 13.069], [0.986, 3.529, 7.22], [6.335, 0.138, 7.227], [2.47, 4.22, 14.801], [5.036, 9.932, 10.288], [3.45, 8.221, 8.995], [4.907, 9.695, 5.335], [9.297, 2.654, 15.929], [9.073, 8.654, 8.191], [0.521, 4.99, 10.816], [2.881, 8.236, 14.933], [6.461, 1.183, 11.798], [9.856, 6.35, 13.674], [4.224, 2.55, 13.523], [6.152, 7.764, 16.095], [6.304, 6.79, 10.764], [7.248, 0.352, 13.012], [0.263, 9.187, 12.88], [9.864, 4.771, 9.602], [6.342, 1.71, 7.582], [2.511, 9.424, 8.405], [1.383, 8.343, 5.895], [9.05, 8.858, 14.9], [2.467, 2.821, 7.343], [5.47, 8.047, 7.275], [5.261, 2.635, 6.766], [4.573, 6.281, 17.985], [9.355, 0.16, 6.532], [1.267, 4.969, 6.546], [10.402, 2.577, 6.456], [9.43, 6.233, 8.932], [3.481, 10.419, 5.747], [10.253, 1.352, 8.706], [1.847, 10.375, 9.546], [5.248, 6.478, 9.526], [2.72, 5.62, 6.225], [3.456, 4.067, 13.53], [10.732, 3.362, 12.806], [5.92, 1.748, 9.186], [5.523, 7.741, 11.87], [1.197, 3.675, 11.552], [7.583, 8.795, 5.947], [6.082, 9.27, 6.412], [5.397, 0.971, 10.511], [3.547, 1.358, 12.62], [8.943, 7.675, 9.447], [2.229, 6.995, 5.462], [10.281, 0.431, 11.066], [9.071, 9.065, 6.603], [2.196, 9.582, 5.177], [1.39, 2.407, 10.524], [1.453, 8.596, 7.501], [3.56, 4.339, 5.559], [7.445, 7.662, 10.015], [3.37, 10.364, 7.387], [9.837, 8.32, 10.644], [4.518, 7.212, 8.284], [3.714, 2.834, 6.246], [7.922, 1.541, 13.887], [2.669, 4.144, 12.104], [10.551, 9.341, 14.471], [7.866, 2.714, 15.084], [4.73, 5.001, 13.686], [0.725, 1.056, 9.94], [4.066, 1.749, 11.104], [3.457, 1.497, 5.316], [0.998, 9.854, 21.566], [4.502, 2.08, 21.774], [9.812, 5.955, 19.641], [2.35, 1.674, 16.168], [2.577, 0.693, 19.222], [8.001, 0.608, 23.155], [6.172, 3.461, 19.876], [7.997, 9.854, 21.568], [4.471, 3.652, 17.762], [7.875, 6.304, 18.057], [2.792, 3.434, 19.849], [6.249, 7.015, 23.586], [7.954, 4.919, 19.534], [4.5, 0.606, 23.154], [9.537, 2.401, 18.027], [8.054, 10.16, 19.398], [2.741, 7.358, 18.212], [2.749, 8.445, 22.051], [9.75, 3.198, 22.07], [9.748, 4.572, 23.54], [2.751, 1.758, 23.59], [9.717, 7.364, 18.214], [6.25, 8.445, 22.05], [1.012, 9.914, 19.489], [2.908, 2.265, 17.946], [6.282, 2.26, 18.113], [6.266, 7.472, 18.366], [4.499, 4.845, 19.497], [4.506, 10.194, 19.43], [7.999, 5.864, 23.165], [4.499, 5.865, 23.164], [6.262, 0.748, 19.649], [9.749, 7.014, 23.586], [6.248, 9.819, 23.517], [1.254, 8.434, 15.083], [2.747, 4.572, 23.539], [6.25, 3.197, 22.071], [6.25, 8.761, 19.928], [6.568, 2.443, 16.025], [0.968, 3.24, 17.93], [0.999, 5.864, 23.164], [3.712, 9.55, 15.399], [4.497, 4.605, 21.585], [1.0, 0.608, 23.154], [4.622, 1.054, 17.804], [4.06, 10.341, 12.852], [1.113, 6.074, 17.809], [0.998, 4.606, 21.584], [6.249, 4.573, 23.539], [8.0, 4.606, 21.584], [2.804, 8.69, 19.885], [1.0, 2.083, 21.775], [9.752, 9.817, 23.518], [2.748, 7.014, 23.584], [3.041, 7.031, 16.028], [4.5, 7.328, 21.769], [0.998, 7.328, 21.767], [9.75, 8.444, 22.051], [9.72, 3.439, 19.88], [7.948, 1.069, 17.895], [2.751, 3.197, 22.07], [9.75, 1.757, 23.592], [7.999, 7.328, 21.768], [8.001, 2.082, 21.776], [9.6, 6.633, 16.294], [7.935, 3.632, 18.022], [1.028, 4.722, 19.411], [6.252, 1.757, 23.593], [2.75, 9.819, 23.519], [2.732, 5.97, 19.7], [9.737, 8.726, 19.927], [4.495, 9.853, 21.566], [8.018, 8.781, 17.981], [4.575, 8.857, 17.938], [5.639, 9.726, 15.93], [3.825, 8.736, 11.64], [6.361, 9.9, 13.984], [9.018, 4.748, 12.349], [6.196, 6.015, 19.86], [6.869, 5.576, 11.608], [0.996, 8.616, 17.971], [8.35, 6.956, 14.788], [1.016, 5.93, 15.363], [0.981, 2.162, 14.711], [10.025, 0.71, 19.14], [8.688, 3.996, 10.286], [7.722, 4.086, 14.21], [3.238, 7.756, 13.453], [6.157, 3.684, 12.507], [8.276, 9.848, 12.262], [4.667, 5.328, 15.908], [10.63, 0.333, 15.026]]}, "run_times": ["melt and quench of 2 cells with the learned potential PET-MAD, 64 runs (164 atoms): 1,978 to 8,835 s each on 4 vCPUs (AMD EPYC, Intel Xeon).", "r²SCAN relaxation, 127 runs (164 atoms): 495 to 2,556 s each on 16 vCPUs (AMD EPYC, Intel Xeon).", "HSE06 single point, 4 runs (164 atoms): 1,406 to 2,789 s each on 16 vCPUs (Intel Xeon)."]}